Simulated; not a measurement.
{"formula": "NiThF6", "space_group": "Fm-3m", "property": "magnetic ordering temperature, exchange couplings and magnons", "method": {"name": "r²SCAN+U (U = 2.4 eV on Ni) fit to collinear orders' energies, with a classical Monte Carlo", "program": "The DFT code and UppASD 6.0.2", "known_error": "On oxides and fluorides with a U it was mostly too low, and came within a quarter of the measured ordering temperature for 7 of 9 in our first test but only 1 of 11 in a second, where it gave 0.1 to 2 times the measured one, and it was far too high for a ferromagnetic iodide."}, "notes": ["The couplings are from the energies of collinear orders, with the relaxed crystal held. 10 runs were made, in cells of up to 32 atoms. The k-meshes have 16 to 36 points.", "The Curie–Weiss temperature is much rougher than an ordering temperature, and can have the wrong sign where couplings compete.", "A coupling's neighbours are the number of such pairs that an atom of its first site has, on average.", "With the same couplings, quantum spins S would have mean-field and Curie–Weiss temperatures (S + 1)/S times as large as these classical ones.", "With a U the couplings and magnons may still be too strong. Classical spins order too low, which can hide that in the temperature.", "The values leave out spin–orbit coupling.", "The remaining notes are on the crystal's structure and ground state.", "In our tests on five chlorides and bromides, the gap in r²SCAN with a U was up to 1.5 eV too narrow. We have tested no fluoride, whose gap may be several eV too narrow.", "r²SCAN+U can choose the wrong magnetic order, or give one to a crystal that really has none."], "caution": "Some of these results are doubtful; see the notes after them.", "values": {"neel_temperature_K": 1.6, "mean_field_temperature_K": 2.2, "curie_weiss_temperature_K": -2.6, "model_keeps_the_order": true, "magnon_bandwidth_meV": 0.62, "mean_spins_with_what_they_induce_μB": {"Ni": 2.0}, "chief_couplings": [{"pair": "Ni–Ni", "distance_Å": 5.99, "neighbours": 12, "spins": "half opposed", "J_meV": -0.01}, {"pair": "Ni–Ni", "distance_Å": 8.47, "neighbours": 6, "spins": "opposed", "J_meV": -0.09}]}, "structure": {"cell": {"a": 8.466}, "sites": [["Ni", "4a", 0, 0, 0], ["Th", "4b", 0.5, 0.5, 0.5], ["F", "24e", 0.2362, 0, 0]], "relaxed_in": "r²SCAN+U (U = 2.4 eV on Ni)", "starting_structure": "a calculated one from the Alexandria database"}, "ground_state": {"method": "r²SCAN+U", "program": "dft", "energy_above_hull_meV_per_atom": 101, "magnetic_order": "antiferromagnetic"}, "notes_on_the_results": {"notes": ["They are fitted to E = −Σ J e·e over pairs of unit vectors, so a positive J favours parallel spins. There are 2 couplings, out to 8.5 Å, which take in those of longer bonds. The fit misses the energies by 0.00 meV per spin, where those energies span 0.62 meV per spin.", "All of one atom's couplings add up to: Ni +0.57 meV. In such a sum each counts as positive where it favours this order. In the model, parallel spins lie 0.62 meV per spin above this order, with the structure held.", "In the model this order is stable against every small turn, so no spiral, canting or other order lies lower.", "The order's stiffness depends on distant couplings, which stand in for all longer ones, so the Monte Carlo's figure is rough.", "The magnons are from linear spin-wave theory without anisotropy, and long waves travel at 0.46 km/s. But the long waves depend too much on distant couplings for that to be given as a value."]}, "run_times": {"this_property": ["r²SCAN+U single point, 8 runs (spin-polarised): from 11 s (16 atoms, 32 k-points) to 42 s (32 atoms, 16 k-points) on 4 vCPUs (Intel Xeon), summing to 3.2 min.", "r²SCAN+U single point, 2 runs (32 atoms, 16 k-points, spin-polarised): 13 to 16 s each on 16 vCPUs (Intel Xeon).", "UppASD, classical Heisenberg Monte Carlo temperature scan with the model's ground state and spin waves (2 spins and 18 couplings per cell, supercells of some thousands of spins): 24 s on 16 vCPUs (AMD EPYC).", "Together these used 27 vCPU-minutes."]}}